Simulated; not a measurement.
{"formula": "C8H32Mg2N2O24", "space_group": "P-1", "property": "relaxed structure and formation energy", "method": {"name": "r²SCAN+rVV10", "program": "dft", "known_error": "On molecular and organic crystals with hydrogen in our tests, none with a Hubbard U, it put 14 formation energies 0.1 eV per atom below their measured enthalpies, and made volumes 5% too small, on average. Its competing phases and elements may have used any of our builds. Put on one zero, their energies agreed within 0.13 meV per atom in nine of ten, but about one magnetic run in fifty ended in another state."}, "notes": ["The hull is built from a list of measured and predicted phases of these elements, in the same method. Most of those were relaxed by a learned potential and then loosely by DFT, which in a few left the potential's cell as it was.", "The formation energy leaves out zero-point energy, which matters with so much hydrogen.", "The cohesive energy is relative to free atoms, and not to free molecules.", "An organic compound can lie far above the hull and still keep, since its bonds change only over high barriers.", "The groups are judged by their atoms' distances, and leave out bonds to metals.", "A label such as H1 counts that element's sites, in the structure's order.", "The formation energy is relative to N₂ molecules, H₂ molecules, hcp Mg, graphite and O₂ molecules.", "Our list of phases has no other structure of this formula, so none was compared.", "In a crystal of molecules, the gap in r²SCAN+rVV10 was typically 35 to 45% narrower than by G₀W₀ in our tests."], "caution": "Some of these results are doubtful; see the notes after them.", "values": {"formation_energy_eV_per_atom": -1.094, "energy_above_hull_meV_per_atom": 71, "cohesive_energy_eV_per_atom": 4.3, "band_gap_eV": 3.08, "gap_is_direct": false, "least_direct_gap_eV": 3.13, "density_g_per_cm3": 1.68, "volume_Å3_per_atom": 8.56, "magnetic_order": "none", "covalent_groups_of_non_metals_per_formula_unit": {"C8N2O8": 1, "H2O": 16}, "dimensions_of_bonding": 0, "is_polar": false, "nearest_neighbours_Å": {"H–O": 0.97, "C–O": 1.25, "N–C": 1.33, "Mg–O": 2.04}, "neighbours": {"N": "2 C at 1.33 Å (118° apart)", "H1, H2, H7, H10, H11, H15 and H16": "1 O at 0.97 to 0.98 Å, facing 1 O at 1.76 to 1.97 Å (O–H···O 143 to 177°)", "H3, H5, H8, H9, H12 and H13": "1 O at 0.98 to 1.00 Å, facing 1 O at 1.68 to 1.74 Å (O–H···O 168 to 176°)", "H4 and H14": "1 O at 0.97 Å, facing 1 O at 2.09 to 2.15 Å (O–H···O 138 to 163°)", "H6": "1 O at 0.98 Å, facing 1 N at 1.94 Å (O–H···N 151°)", "Mg": "6 O at 2.04 to 2.11 Å [MgO₆ octahedron, angles 86 to 96°]", "C1 and C2": "1 N at 1.33 Å and 2 C at 1.39 to 1.51 Å", "C3 and C4": "2 O at 1.25 to 1.26 Å (125 to 127° apart) and 1 C at 1.50 to 1.51 Å", "O1, O3, O4, O5, O7 and O9": "2 H at 0.97 to 1.00 Å (103 to 107° apart) and 1 Mg at 2.04 to 2.11 Å", "O2 and O12": "2 H at 0.97 to 0.99 Å (105 to 107° apart)", "O6, O8, O10 and O11": "1 C at 1.25 to 1.26 Å"}, "lowest_mixture_of_other_formulas": [{"formula": "H2O", "space_group": "R-3", "share_of_atoms": 0.485, "formation_energy_eV_per_atom": -1.067, "structure_is_from": "the Materials Project"}, {"formula": "NH4HCO3", "space_group": "Pccn", "share_of_atoms": 0.294, "formation_energy_eV_per_atom": -0.965, "structure_is_from": "the Materials Project"}, {"formula": "MgCO3", "space_group": "R-3c", "share_of_atoms": 0.147, "formation_energy_eV_per_atom": -2.26, "structure_is_from": "the Materials Project"}, {"formula": "C", "share_of_atoms": 0.051}, {"formula": "CO2", "space_group": "Pa-3", "share_of_atoms": 0.022, "formation_energy_eV_per_atom": -1.384, "structure_is_from": "the Materials Project"}], "energy_above_that_mixture_meV_per_atom": 71}, "structure": {"cell": {"a": 6.59, "b": 9.133, "c": 10.601, "alpha": 102.09, "beta": 105.97, "gamma": 99.78}, "sites": [["N", "2i", 0.0675, 0.3637, 0.4834], ["H", "2i", -0.0638, 0.333, 0.1608], ["H", "2i", -0.0353, 0.5757, 0.1344], ["H", "2i", 0.0805, 0.3568, 0.9897], ["H", "2i", 0.1719, 0.0422, 1.0097], ["H", "2i", 0.2128, 0.958, 0.882], ["H", "2i", 0.1497, 0.1755, 0.4177], ["H", "2i", 0.2238, 0.041, 0.6452], ["H", "2i", 0.2512, 0.2181, 0.6613], ["H", "2i", 0.19, 0.4047, 0.2157], ["H", "2i", 0.2923, 0.8284, 0.4644], ["H", "2i", 0.3092, 0.1843, 0.3378], ["H", "2i", 0.3469, 0.7238, 0.3458], ["H", "2i", 0.3584, 0.824, 0.107], ["H", "2i", 0.4114, 0.337, 0.9302], ["H", "2i", 0.4422, 0.703, 0.9476], ["H", "2i", 0.4402, 0.9839, 0.2164], ["Mg", "2i", 0.0631, 0.882, 0.2331], ["C", "2i", 0.1307, 0.6305, 0.587], ["C", "2i", 0.2001, 0.4939, 0.5703], ["C", "2i", 0.2677, 0.7792, 0.6892], ["C", "2i", 0.4268, 0.4891, 0.6476], ["O", "2i", 0.0832, 0.3369, 0.8949], ["O", "2i", 0.0522, 0.4047, 0.1481], ["O", "2i", 0.143, 0.0383, 0.9143], ["O", "2i", 0.1504, 0.1238, 0.6597], ["O", "2i", 0.2003, 0.1103, 0.353], ["O", "2i", 0.2816, 0.7913, 0.8115], ["O", "2i", 0.2437, 0.7839, 0.3657], ["O", "2i", 0.3474, 0.8843, 0.6442], ["O", "2i", 0.3086, 0.9146, 0.1466], ["O", "2i", 0.4526, 0.363, 0.6698], ["O", "2i", 0.429, 0.3873, 0.3169], ["O", "2i", 0.5575, 0.3253, 0.9694]], "relaxed_in": "r²SCAN+rVV10", "before_relaxation": {"source": "a measured one from the Crystallography Open Database", "space_group": "P-1", "cell": {"a": 6.747, "b": 9.178, "c": 10.731, "alpha": 102.95, "beta": 103.29, "gamma": 100.02}, "sites": [["N", "2i", 0.0688, 0.3654, 0.4776], ["H", "2i", 0.008, 0.341, 0.161], ["H", "2i", 0.017, 0.591, 0.145], ["H", "2i", 0.057, 0.36, 0.958], ["H", "2i", 0.128, 0.071, 0.9839], ["H", "2i", 0.146, 0.974, 0.882], ["H", "2i", 0.179, 0.173, 0.405], ["H", "2i", 0.185, 0.046, 0.646], ["H", "2i", 0.202, 0.198, 0.65], ["H", "2i", 0.21, 0.399, 0.2], ["H", "2i", 0.3, 0.824, 0.463], ["H", "2i", 0.349, 0.166, 0.344], ["H", "2i", 0.358, 0.741, 0.363], ["H", "2i", 0.377, 0.826, 0.111], ["H", "2i", 0.386, 0.2431, 0.9681], ["H", "2i", 0.4601, 0.6692, 0.9188], ["H", "2i", 0.463, 0.978, 0.207], ["Mg", "2i", 0.1005, 0.8845, 0.2438], ["C", "2i", 0.1187, 0.628, 0.5916], ["C", "2i", 0.1889, 0.4928, 0.5694], ["C", "2i", 0.241, 0.7766, 0.6946], ["C", "2i", 0.4016, 0.4841, 0.6474], ["O", "2i", 0.0305, 0.3357, 0.8762], ["O", "2i", 0.0917, 0.4018, 0.1455], ["O", "2i", 0.1, 0.0525, 0.9069], ["O", "2i", 0.12, 0.1176, 0.6537], ["O", "2i", 0.2269, 0.1136, 0.3501], ["O", "2i", 0.2327, 0.7907, 0.8112], ["O", "2i", 0.2736, 0.7973, 0.3779], ["O", "2i", 0.3309, 0.8795, 0.6529], ["O", "2i", 0.3365, 0.9073, 0.1513], ["O", "2i", 0.4237, 0.3539, 0.6542], ["O", "2i", 0.4652, 0.3916, 0.301], ["O", "2i", 0.4976, 0.3201, 0.9905]]}}, "measured": ["The calculation began from the structure of COD 2206869 (Acta Crystallographica E, 2005, doi:10.1107/S1600536805027406)."], "notes_on_the_results": {"notes": ["DFT reaches this structure both by itself and after a learned potential has taken the relaxation's first steps. No distortion of lower symmetry was looked for, except any that an order of spins or orbitals brings, so the crystal may be unstable against one.", "The crystal's relaxation moved far from the starting structure.", "The strongest bonds, judged by their lengths, form separate MgO₆H₁₂, C₈O₈N₂ and H₂O groups, and the shortest contact between those is H–O at 1.68 Å. Between atoms other than H it is O–O at 2.66 Å.", "No moments survive from a start with parallel spins.", "The band gap is indirect, from the zone-boundary point k = (0, 0, 0.5) to the zone-boundary point k = (0.5, 0, −0.5). The least direct gap lies at the zone-boundary point k = (0, 0, 0.5). Here k is in the reciprocal axes of the conventional cell."]}, "run_times": {"relaxation_and_ground_state": ["The learned potential PET-MAD, first guess at the structure, which DFT may not use (68 atoms): 36 s on 4 vCPUs (Intel Xeon).", "r²SCAN+rVV10 single point, 2 runs (68 atoms, spin-polarised): 15 s (16 k-points) and 17 s (20 k-points) on 16 vCPUs (Intel Xeon).", "r²SCAN+rVV10 relaxation, 3 runs (68 atoms): from 20 s (20 k-points, 12 steps) to 48 s (72 k-points, 2 steps) on 16 vCPUs, summing to 1.7 min.", "r²SCAN+rVV10 single point with band energies, 2 runs (68 atoms, 24 k-points): 16 s (bands at 86 k-points) and 23 s (bands at 29 k-points) on 16 vCPUs.", "Together these used 48 vCPU-minutes."]}}